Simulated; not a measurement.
{"formula": "Ca2Ni3GaSi4", "space_group": "P-4m2", "property": "Bader charges", "method": {"name": "r²SCAN, with Bader's analysis of the density", "program": "our DFT code", "known_error": "In our tests on over 100 crystals, our DFT code's and VASP's mean charges of an element differed by 0.01 e in the median, and by about 0.3 e at most, in perchlorates, where our DFT code's match a calculation with all the electrons."}, "notes": ["Sites are numbered by element in the order of the structure's list, and are given only where an element's atoms differ by 0.05 e or more.", "A Bader charge is not an oxidation state: in a salt it's usually smaller, and in an alloy it also counts how the atoms share the space.", "Our own script averages the atoms' charges, and gives any maximum of the density on a bond between two like atoms of a non-metal or metalloid to those atoms.", "Electrons between the atoms, as in an electride, count as an atom's unless the density has a maximum there."], "values": {"mean_charges_e": {"Ca": 1.36, "Ni": -0.73, "Ga": 0.05, "Si": -0.14}, "charges_of_unlike_sites_e": {"Ni1": -0.39, "Ni2": -0.91, "Si1": 0.17, "Si2": 0.16, "Si3": -0.45}, "mean_basin_volumes_Å3": {"Ca": 12.4, "Ni": 15.6, "Ga": 15.6, "Si": 16.9}}, "structure": {"cell": {"a": 3.959, "c": 9.894}, "sites": [["Ca", "2g", 0, 0.5, 0.2578], ["Ni", "1a", 0, 0, 0], ["Ni", "2g", 0, 0.5, 0.6209], ["Ga", "1b", 0.5, 0.5, 0], ["Si", "1c", 0.5, 0.5, 0.5], ["Si", "1d", 0, 0, 0.5], ["Si", "2g", 0, 0.5, 0.8533]], "relaxed_in": "r²SCAN", "starting_structure": "a calculated one from the Alexandria database"}, "ground_state": {"method": "r²SCAN", "program": "our DFT code", "energy_above_hull_meV_per_atom": 21, "magnetic_order": "none"}, "run_times": {"this_property": ["Our DFT code, r²SCAN single point with Bader charges (10 atoms, 588 k-points): 36 s on 4 vCPUs (AMD EPYC)."]}}